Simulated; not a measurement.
{"formula": "NbFeIr2", "space_group": "P4/mmm", "property": "relaxed structure and formation energy", "method": {"name": "r²SCAN", "program": "dft", "known_error": "On magnetic metals in our tests, it missed measured formation enthalpies by 0.08 eV per atom and volumes by 2% on average. Its competing phases and elements may have used any of our builds. Put on one zero, their energies agreed within 0.13 meV per atom in nine of ten, but about one magnetic run in fifty ended in another state."}, "notes": ["A learned potential took the relaxation's first steps, and DFT finished it. No distortion of lower symmetry was looked for, except any that an order of spins or orbitals brings, so the crystal may be unstable against one.", "The values with spin–orbit coupling rest on a further run, with no atom moved and the spins started along c. All the others leave it out.", "The hull is built from a list of measured and predicted phases of these elements, in the same method. Most of those were relaxed by a learned potential and then loosely by DFT, which in a few left the potential's cell as it was.", "In our tests the cohesive energies of 22 transition metals missed by 0.4 eV per atom on average, and a compound carries its elements' errors in proportion.", "The states at the Fermi level are averaged over about 0.1 eV.", "The formation energy is relative to bcc Nb, ferromagnetic bcc Fe and fcc Ir.", "Our list of phases has no other structure of this formula, so none was compared.", "r²SCAN puts the magnetic metals Cr, Fe and Co too low in energy beside many of their compounds, so one that has been made can seem unstable, most of all where that element is among its competing phases. In our tests, the formation energies of CoSb, Co₂P, Zr₂Co, HfCo₂, FeGe, FeSi and Cr₃Si lay about 0.1 to 0.2 eV per atom above measured ones, but those of Pt's alloys with Cr or Fe (CrPt₃, FePt, FePt₃ and Fe₃Pt) lay about as far below.", "r²SCAN can give a metal moments that are too large, or that the real one lacks, and can choose the wrong order."], "values": {"formation_energy_eV_per_atom": -0.455, "energy_above_hull_meV_per_atom": 36, "cohesive_energy_eV_per_atom": 6.79, "band_gap_eV": 0.0, "states_at_fermi_level_per_eV_per_atom": 0.44, "unenhanced_sommerfeld_coefficient_mJ_per_K2_per_mol_of_atoms": 1.03, "density_g_per_cm3": 15.31, "volume_Å3_per_atom": 14.45, "magnetic_order": "antiferromagnetic", "kind_of_order_is_decided_in_this_method": true, "net_moment_μB_per_formula_unit": 0.0, "formation_energy_with_spin_orbit_eV_per_atom": -0.451, "band_gap_with_spin_orbit_eV": 0.0, "states_at_fermi_level_with_spin_orbit_per_eV_per_atom": 0.45, "dimensions_of_bonding": 3, "is_polar": false, "nearest_neighbours_Å": {"Fe–Ir": 2.71, "Nb–Ir": 2.71}, "neighbours": {"Nb": "8 Ir at 2.71 Å and 4 Fe at 2.80 Å [cuboctahedron]", "Fe": "8 Ir at 2.71 Å and 4 Nb at 2.80 Å [cuboctahedron]", "Ir": "4 Nb at 2.71 Å, 4 Fe at 2.71 Å and 4 Ir at 2.80 Å [cuboctahedron]"}, "shortest_distances_of_other_pairs_Å": {"Nb–Nb": 3.7, "Fe–Fe": 3.7}, "lowest_mixture_of_other_formulas": [{"formula": "NbIr3", "space_group": "P6_3/mmc", "share_of_atoms": 0.5, "formation_energy_eV_per_atom": -0.687, "structure_is_by_analogy": true}, {"formula": "NbIr", "space_group": "Cmcm", "share_of_atoms": 0.25, "formation_energy_eV_per_atom": -0.59}, {"formula": "Fe", "share_of_atoms": 0.25}], "energy_above_that_mixture_meV_per_atom": 36}, "structure": {"cell": {"a": 3.953, "c": 3.699}, "sites": [["Nb", "1a", 0, 0, 0], ["Fe", "1c", 0.5, 0.5, 0], ["Ir", "2e", 0, 0.5, 0.5]], "relaxed_in": "r²SCAN", "before_relaxation": {"source": "a calculated one from the Alexandria database", "space_group": "P4/mmm", "cell": {"a": 3.895, "c": 3.818}, "sites": [["Nb", "1a", 0, 0, 0], ["Fe", "1c", 0.5, 0.5, 0], ["Ir", "2e", 0, 0.5, 0.5]]}}, "notes_on_the_results": {"notes": ["The NbIr₃ in the mixture lies 9 meV per atom below a measured form, which is in space group Pm-3m (COD 1538111)."]}, "run_times": {"relaxation_and_ground_state": ["The learned potential PET-OMat, first guess at the structure, which DFT may not use (4 atoms): 8 s on 4 vCPUs (Intel Xeon).", "r²SCAN single point, 2 runs (4 atoms, spin-polarised): 11 s (150 k-points) and 12 s (588 k-points, light settings) on 4 vCPUs (Intel Xeon).", "r²SCAN relaxation (4 atoms, 640 k-points, spin-polarised, 5 steps): 37 s on 4 vCPUs (Intel Xeon).", "r²SCAN relaxation, 3 runs (spin-polarised): from 14 s (4 atoms, 3,456 k-points, 5 steps) to 16 s (8 atoms, 320 k-points, 4 steps) on 16 vCPUs (Intel Xeon), summing to 45 s.", "r²SCAN single point, 11 runs: from 6 s (4 atoms, 588 k-points, light settings) to 31 s (8 atoms, 784 k-points, spin-polarised) on 4 vCPUs (Intel Xeon), summing to 2.4 min.", "r²SCAN single point with band energies (8 atoms, 784 k-points, bands at 194 k-points, spin-polarised): 14 s on 16 vCPUs (Intel Xeon).", "r²SCAN single point with density of states (8 atoms, 250 k-points, 2,000-point k-mesh for the density of states, spin-polarised): 9 s on 16 vCPUs (AMD EPYC).", "r²SCAN+SOC single point with density of states (8 atoms, 250 k-points, 2,000-point k-mesh for the density of states): 21 s on 16 vCPUs (AMD EPYC).", "Together these used 38 vCPU-minutes."]}}